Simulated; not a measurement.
{"formula": "GaBr3", "space_group": "P2_1/c", "property": "spin–orbit splittings at the band edges", "method": {"name": "r²SCAN with spin–orbit coupling", "program": "dft", "known_error": "In our tests on 11 semiconductors with no atom heavier than tellurium, r²SCAN's split-off energies were typically 5% under the measured ones (in Carrier and Wei, arXiv:cond-mat/0403409), while its gaps are usually too narrow, and its spin splittings have had only one test against measurement (Sakano et al., arXiv:1205.3005)."}, "notes": ["The bands, and so the gap, were made self-consistent with spin–orbit coupling, with no atom moved.", "The crystal has an inversion, which with time reversal keeps every level twofold, so no band's spins are split.", "The remaining notes are on the crystal's structure and ground state.", "In a crystal of molecules, the gap in r²SCAN+rVV10 was typically 35 to 45% narrower than by G₀W₀ in our tests."], "caution": "The crystal's structure or ground state is in some doubt; see the notes after the results.", "values": {"r²SCAN_gap_without_the_coupling_eV": 3.72, "r²SCAN_gap_with_the_coupling_eV": 3.63, "valence_top_at": "Γ", "conduction_bottom_at": "Γ", "valence_spin_splitting_meV": 0, "valence_spin_splitting_coefficient_α_eV_Å": 0, "conduction_spin_splitting_meV": 0, "conduction_spin_splitting_coefficient_α_eV_Å": 0}, "structure": {"cell": {"a": 8.793, "b": 5.536, "c": 10.9, "beta": 107.8}, "sites": [["Ga", "4e", 0.2019, 0.0016, 0.0498], ["Br", "4e", 0.0008, 0.7271, 0.3831], ["Br", "4e", 0.3307, 0.2447, 0.4516], ["Br", "4e", 0.3318, 0.7506, 0.712]], "relaxed_in": "r²SCAN+rVV10", "starting_structure": "a measured one from the Crystallography Open Database"}, "ground_state": {"method": "r²SCAN+rVV10", "program": "dft", "energy_above_hull_meV_per_atom": 0, "magnetic_order": "none"}, "notes_on_the_results": {"notes": ["Without the coupling, neither edge is a threefold level that lies clear of the other bands, so no split-off energy is given.", "The remaining notes are on the crystal's structure and ground state.", "Only estimates put some other structures of this formula higher, so one may still be lower. They rest partly on a stored DFT result in the DFT code's r²SCAN+D4, shifted by a fit to the scale of the DFT code's r²SCAN+rVV10, and partly on a structure that a learned potential relaxed, and DFT didn't."]}, "run_times": {"this_property": ["r²SCAN single point (16 atoms, 24 k-points): 12 s on 4 vCPUs (AMD EPYC).", "r²SCAN single point (16 atoms, 80 k-points): 9 s on 16 vCPUs (AMD EPYC).", "r²SCAN single point with band energies, 3 runs (16 atoms, 24 k-points): from 7 s (bands at 30 k-points) to 13 s (bands at 73 k-points) on 16 vCPUs (AMD EPYC), summing to 29 s.", "r²SCAN+SOC single point with band energies (16 atoms, 24 k-points, with a search for the band edges over many further k-points): 23 s on 16 vCPUs (AMD EPYC).", "Together these used 17 vCPU-minutes."]}}